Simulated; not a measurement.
{"formula": "C17H13BF4N2O3", "space_group": "P-1", "property": "Bader charges", "method": {"name": "r²SCAN+rVV10, with Bader's analysis of the density", "program": "our DFT code", "known_error": "In our tests on over 100 crystals, our DFT code's and VASP's mean charges of an element differed by 0.01 e in the median, and by about 0.3 e at most, in perchlorates, where our DFT code's match a calculation with all the electrons."}, "notes": ["Sites are numbered by element in the order of the structure's list, and are given only where an element's atoms differ by 0.05 e or more.", "A Bader charge is not an oxidation state: in a salt it's usually smaller, and in an alloy it also counts how the atoms share the space.", "Our own script averages the atoms' charges, and gives any maximum of the density on a bond between two like atoms of a non-metal or metalloid to those atoms."], "caution": "The crystal's structure or ground state is in some doubt; see the notes after the results.", "structure": {"cell": {"a": 7.75, "b": 7.66, "c": 14.394, "alpha": 92.75, "beta": 104.64, "gamma": 113.75}, "sites": [["C", "2i", 0.0098, 0.1542, 0.1136], ["C", "2i", 0.1441, 0.9295, 0.7549], ["C", "2i", 0.2327, 0.5135, 0.5174], ["C", "2i", 0.237, 0.015, 0.5489], ["C", "2i", 0.2494, 0.5178, 0.6151], ["C", "2i", 0.2786, 0.0619, 0.4641], ["C", "2i", 0.3173, 0.0578, 0.7321], ["C", "2i", 0.3314, 0.0793, 0.9279], ["C", "2i", 0.3327, 0.6496, 0.0282], ["C", "2i", 0.3373, 0.629, 0.3807], ["C", "2i", 0.3576, 0.1032, 0.6444], ["C", "2i", 0.3803, 0.6491, 0.4836], ["C", "2i", 0.4176, 0.6594, 0.6843], ["C", "2i", 0.434, 0.2082, 0.346], ["C", "2i", 0.4458, 0.2077, 0.4456], ["C", "2i", 0.4513, 0.7386, 0.3288], ["C", "2i", 0.4805, 0.1866, 0.8059], ["H", "2i", 0.0324, 0.7881, 0.9513], ["H", "2i", 0.0716, 0.0556, 0.097], ["H", "2i", 0.1151, 0.2709, 0.1726], ["H", "2i", 0.0958, 0.8967, 0.5433], ["H", "2i", 0.1041, 0.4051, 0.4628], ["H", "2i", 0.1335, 0.4127, 0.6391], ["H", "2i", 0.1647, 0.9736, 0.3981], ["H", "2i", 0.2008, 0.6238, 0.0495], ["H", "2i", 0.1973, 0.5126, 0.3378], ["H", "2i", 0.3027, 0.0995, 0.2931], ["H", "2i", 0.3207, 0.6952, 0.9576], ["H", "2i", 0.3571, 0.519, 0.0254], ["H", "2i", 0.43, 0.6626, 0.7611], ["B", "2i", 0.0789, 0.3578, 0.8176], ["O", "2i", 0.0085, 0.1836, 0.306], ["O", "2i", 0.3383, 0.0933, 0.0131], ["O", "2i", 0.3795, 0.6913, 0.2276], ["N", "2i", 0.1645, 0.9515, 0.8548], ["N", "2i", 0.4984, 0.1957, 0.8997], ["F", "2i", 0.0135, 0.2952, 0.897], ["F", "2i", 0.0344, 0.7879, 0.2653], ["F", "2i", 0.0608, 0.5276, 0.7988], ["F", "2i", 0.2781, 0.3931, 0.8366]], "relaxed_in": "r²SCAN+rVV10", "starting_structure": "a measured one from the Crystallography Open Database"}, "values": {"mean_charges_e": {"C": 0.33, "H": 0.11, "B": 2.52, "O": -1.18, "N": -1.26, "F": -0.87}, "charges_of_unlike_sites_e": {"C1": 0.29, "C2": 1.5, "C3": -0.04, "C4": 0.01, "C5": -0.03, "C6": -0.02, "C7": 0.07, "C8": 1.92, "C9": 0.29, "C10": 0.06, "C11": 0.02, "C12": 0.01, "C13": -0.03, "C14": -0.03, "C15": 0.0, "C16": 0.4, "C17": 1.2, "H1": 0.09, "H2": 0.09, "H3": 0.09, "H4": 0.09, "H5": 0.08, "H6": 0.1, "H7": 0.14, "H8": 0.11, "H9": 0.18, "H10": 0.11, "H11": 0.11, "H12": 0.09, "H13": 0.12, "O1": -1.21, "O2": -1.2, "O3": -1.13, "N1": -1.23, "N2": -1.29}, "mean_basin_volumes_Å3": {"C": 9.3, "H": 5.8, "B": 1.0, "O": 16.3, "N": 10.9, "F": 15.2}}, "ground_state": {"method": "r²SCAN+rVV10", "program": "our DFT code", "energy_above_hull_meV_per_atom": 220, "magnetic_order": "none"}, "notes_on_the_results": {"notes": ["The remaining notes are on the crystal's structure and ground state.", "In our tests on crystals of molecules, so narrow a gap in r²SCAN+rVV10 was typically 25 to 40% narrower than HSE06's, which may itself be too narrow."]}, "run_times": {"this_property": ["Our DFT code, r²SCAN+rVV10 single point with Bader charges (80 atoms, 75 k-points): 60 s on 16 vCPUs (AMD EPYC)."]}}